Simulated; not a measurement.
{"formula": "K2AgCuF6", "space_group": "Fm-3m", "property": "magnetic ground state among collinear orders", "method": {"name": "r²SCAN", "program": "dft", "known_error": "On insulators without a U in our tests, it told rightly whether a magnet has a net moment or is an antiferromagnet in 124 of 135, missed measured ordered moments by 0.4 μB on average, and gave an order to 9 of 22 that really have none. Its competing phases and elements may have used any of our builds. Put on one zero, their energies agreed within 0.13 meV per atom in nine of ten, but about one magnetic run in fifty ended in another state."}, "notes": ["The moments are spins alone, and a site's is that within a sphere whose radius is about 0.4 of its atom's shortest bond."], "caution": "Some of these results are doubtful; see the notes after them.", "values": {"magnetic_order": "antiferromagnetic", "kind_of_order_is_decided_in_this_method": true, "net_moment_μB_per_formula_unit": 0.0, "site_moments_μB": {"Cu": [1.02, -1.02], "F": [0.09, -0.09]}, "list_of_orders": [{"order": "the ground state's order (spins opposed in half of the Cu–Cu pairs at 5.92 Å)", "energy_meV_per_magnetic_atom": -57}, {"order": "spins opposed in 2/3 of the Cu–Cu pairs at 5.92 Å", "energy_meV_per_magnetic_atom": -52}, {"order": "parallel spins", "energy_meV_per_magnetic_atom": 0}, {"order": "no moments", "energy_meV_per_magnetic_atom": 387}]}, "structure": {"cell": {"a": 8.368}, "sites": [["K", "8c", 0.25, 0.25, 0.25], ["Ag", "4a", 0, 0, 0], ["Cu", "4b", 0.5, 0.5, 0.5], ["F", "24e", 0.2702, 0, 0]], "relaxed_in": "r²SCAN", "starting_structure": "a calculated one from the Open Quantum Materials Database"}, "ground_state": {"method": "r²SCAN", "program": "dft", "energy_above_hull_meV_per_atom": 0}, "notes_on_the_results": {"notes": ["By their coarse meshes of k-points, the list's energies can be several meV off.", "Spins are opposed in half of the Cu–Cu pairs at 5.92 Å and in all at 8.37 Å. The spins form alternating (111) layers, 4.8 Å apart.", "This is the lowest state found from five collinear starts. The list's distances and energies, per Cu, are from rougher runs with fewer k-points, on the structure relaxed from parallel spins. With the full k-points, and relaxed only where that promised a gain, this state lies 57 meV per Cu below parallel spins. Relaxing this order promised next to no gain, so its structure is the one to which the parallel start relaxed. In the list, the state at +387 is a metal.", "By our own fit to the orders' energies, the Cu–Cu pairs at 5.92 Å favour opposed spins, yet this order has half of them parallel. So a non-collinear order, which this search leaves out, may be lower.", "Without a U, the gap in r²SCAN of a compound with moments on an open d shell can be several times too narrow."]}}